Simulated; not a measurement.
{"formula": "FeAs", "space_group": "Pnma", "property": "electric field gradients and quadrupole couplings", "method": {"name": "r²SCAN", "program": "dft", "known_error": "In our tests on 74 crystals, none a known magnet or with a U, 83 quadrupole couplings lay typically 10% from the measured ones, but small ones can be far off, and in four salts with nearly degenerate d orbitals Fe's Mössbauer splittings were mostly 1.6 to 3 times too large."}, "notes": ["The gradients are for atoms at rest. Vzz is the tensor's principal value of largest size. A coupling is the size of eQVzz/h, for the isotope's tabulated quadrupole moment Q (Stone, IAEA, INDC(NDS)-0833, 2021).", "The gradients are those of the magnetic state, whose order, uneven filling of the orbitals or slight distortion can give a site a gradient or an asymmetry that the structure's symmetry forbids. Where it makes a site's atoms differ, the largest is given. An NQR line leaves out the hyperfine field of that order, which would split it.", "The remaining notes are on the crystal's structure and ground state.", "r²SCAN can give a metal moments that are too large, or that the real one lacks, and can choose the wrong order."], "caution": "Some of these results are doubtful; see the notes after them.", "values": {"sites": {"Fe": {"Vzz_1e21_V_per_m2": -2.28, "asymmetry": 0.85}, "As": {"Vzz_1e21_V_per_m2": -6.81, "asymmetry": 0.24, "Vzz_axis": "towards a neighbouring Fe", "isotope": "75As", "quadrupole_coupling_size_MHz": 51.2, "highest_NQR_line_MHz": 25.9}}}, "structure": {"cell": {"a": 5.531, "b": 3.336, "c": 6.077}, "sites": [["Fe", "4c", 0.0041, 0.25, 0.2044], ["As", "4c", 0.2065, 0.25, 0.5745]], "relaxed_in": "r²SCAN", "starting_structure": "a measured one from the Crystallography Open Database"}, "ground_state": {"method": "r²SCAN", "program": "dft", "energy_above_hull_meV_per_atom": 0, "magnetic_order": "antiferromagnetic"}, "notes_on_the_results": {"notes": ["By Löwdin's projections, As's p orbital along the axis of Vzz holds 1.30 electrons, and the two across it 1.21 each on average. These counts move charge from anions to cations, so they compare only between sites with like neighbours, and to about 0.03 electron. So small an imbalance says little about the gradient.", "At Fe, a coarser mesh of k-points may change the gradient by up to a quarter, or by 0.04 × 10²¹ V/m² where it is small.", "Where the asymmetry is near 1, Vzz's sign and axis say little."]}, "run_times": {"this_property": ["r²SCAN single point with electric field gradients, 2 runs (8 atoms, spin-polarised): 2.3 min (3,520 k-points) and 2.5 min (1,680 k-points) on 16 vCPUs.", "r²SCAN single point (8 atoms, 792 k-points, spin-polarised): 71 s on 16 vCPUs (AMD EPYC).", "Together these used 96 vCPU-minutes."]}}